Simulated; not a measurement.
{"formula": "BaTi2O5", "space_group": "Pnma", "property": "quasiparticle band gap", "method": {"name": "G₀W₀ from r²SCAN with the DFT code's correction for the incomplete basis, without phonons or spin–orbit coupling, but for the values that name the coupling", "program": "The DFT code, with the basis correction from", "known_error": "In our tests on 28 compounds of Ti, V or Cr, G₀W₀ from r²SCAN with the basis correction and the self-energy's diagonal alone missed 9 measured band gaps by 0.3 eV on average (by 6% in the median) and by 0.9 at worst, and was too wide in 7 and too narrow in 2. It lay from 0.27 eV below to 2.61 eV above the 19 measured optical gaps, which excitons can lower, and differed from them by 32% in the median. Spin–orbit coupling was included in 24 of those tests."}, "notes": ["For the gap with spin–orbit coupling, each band edge is moved as the coupling moves it in r²SCAN.", "Excitons absorb light below this gap: by some tens of meV in a covalent semiconductor, by up to several tenths of an eV in an oxide, and by 1 to 4 eV where molecular ions or separate groups, such as NO₂⁻ or VO₄³⁻, hold them.", "Coordinates of k are in the reciprocal axes of the conventional cell."], "values": {"band_gap_eV": 4.84, "gap_type": "indirect", "valence_top_at": "zone-boundary point k = (0.5, 0.5, 0.5)", "conduction_bottom_at": "Γ", "least_direct_gap_eV": 5.03, "least_direct_gap_at": "Γ", "numerical_error_eV": 0.25, "quasiparticle_weight_at_valence_top": 0.75, "quasiparticle_weight_at_conduction_bottom": 0.75, "gap_between_the_same_states_in_r²SCAN_eV": 3.31, "gap_between_the_same_states_with_bare_exchange_eV": null, "band_gap_with_spin_orbit_eV": 4.83, "least_direct_gap_with_spin_orbit_eV": 5.03}, "measured": ["Measured on BaTi2O5 (C2): band gap 3.4 eV (single crystal, optical absorption edge).", "Measured on BaTi2O5 (C2): optical gap 3.4 eV (roughly, at an unstated temperature, from the optical absorption edge, on a single crystal)."], "structure": {"cell": {"a": 10.304, "b": 3.919, "c": 10.913}, "sites": [["Ba", "4c", 0.05, 0.25, 0.177], ["Ti", "4c", 0.1468, 0.25, 0.5923], ["Ti", "4c", 0.2662, 0.25, 0.8974], ["O", "4c", 0.0996, 0.25, 0.9246], ["O", "4c", 0.1992, 0.25, 0.417], ["O", "4c", 0.2654, 0.25, 0.7201], ["O", "4c", 0.3258, 0.25, 0.0694], ["O", "4c", 0.4893, 0.25, 0.8508]], "relaxed_in": "r²SCAN", "starting_structure": "a calculated one from the Materials Project"}, "ground_state": {"method": "r²SCAN", "program": "dft", "energy_above_hull_meV_per_atom": 1, "band_gap_eV": 3.3, "magnetic_order": "none"}, "notes_on_the_results": {"notes": ["On 12 k-points, with the screening and the empty bands cut off at 100 eV, G₀W₀'s gap is an unconverged 4.92 eV between the final edge states. Extrapolating the mesh, from 6 and 12 points, changes that by −0.01 eV. The DFT code's own correction for the incomplete basis, taken from two further runs on that finer mesh, one without it and one with it and with the program's own choice of bands and screening cutoff, changes it by −0.07 eV. An edge lies between the mesh's points, where the correction is interpolated. The numerical error is about ±0.25 eV, mostly from the basis. The basis's share of that error isn't measured for this crystal, but is taken as 40% of the correction, and at least 0.25 eV.", "An edge lies at a k-point that only the coarser mesh has, so the gap with bare exchange isn't given.", "The compact d levels of Ti converge very slowly with the basis in GW, so where they form a band edge, the gap rests on the DFT code's correction for that basis, and may be off by a few tenths of an eV. Its accuracy isn't established for Ti, where the error may be larger.", "Spin–orbit coupling changes r²SCAN's gap by under 0.02 eV.", "As is usual, this G₀W₀ takes only the self-energy's diagonal, and linearises the quasiparticle equation. The weights Z are from the runs without the basis correction.", "The DFT code gives the quasiparticle levels and their correction for the basis, and our own scripts extrapolate them in k-points and interpolate them onto a denser mesh of k-points."]}, "run_times": {"this_property": ["G₀W₀@r²SCAN quasiparticle energies with their ground state (32 atoms, 6 k-points, 1,129 bands, 100 eV screening cutoff): 1.8 min on 4 vCPUs (AMD EPYC).", "G₀W₀@r²SCAN quasiparticle energies with their ground state (32 atoms, 12 k-points, 1,129 bands, 100 eV screening cutoff): 1.9 min on 16 vCPUs (AMD EPYC).", "r²SCAN single point with band energies, 2 runs (32 atoms, 24 k-points): 12 s (bands at 5 k-points) and 16 s (bands at 2 k-points) on 4 vCPUs (AMD EPYC).", "G₀W₀@r²SCAN quasiparticle energies without the basis correction, with their ground state (32 atoms, 12 k-points, 1,129 bands, 100 eV screening cutoff): 3.1 min on 4 vCPUs (Intel Xeon).", "G₀W₀@r²SCAN quasiparticle energies with the basis correction, with their ground state (32 atoms, 12 k-points, 763 bands, 101 eV screening cutoff): 3.5 min on 4 vCPUs (Intel Xeon).", "r²SCAN+SOC single point with band energies (32 atoms, 24 k-points, with a search for the band edges over many further k-points): 44 s on 16 vCPUs (AMD EPYC).", "Together these used 77 vCPU-minutes."]}}